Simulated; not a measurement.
{"formula": "Cs3K2TlBr6", "space_group": "C2/m", "property": "spin–orbit splittings at the band edges", "method": {"name": "r²SCAN with spin–orbit coupling", "program": "dft", "known_error": "In our tests on 11 semiconductors with no atom heavier than tellurium, r²SCAN's split-off energies were typically 5% under the measured ones (in Carrier and Wei, arXiv:cond-mat/0403409), while its gaps are usually too narrow, and its spin splittings have had only one test against measurement (Sakano et al., arXiv:1205.3005)."}, "notes": ["The bands, and so the gap, were made self-consistent with spin–orbit coupling, with no atom moved.", "The crystal has an inversion, which with time reversal keeps every level twofold, so no band's spins are split.", "Coordinates of k are in the reciprocal axes of the conventional cell.", "The remaining notes are on the crystal's structure and ground state.", "Without spin–orbit coupling, the gap in r²SCAN+rVV10 of a halide of Tl or Pb is typically about 10% too narrow.", "With spin–orbit coupling a gap in r²SCAN+rVV10 is usually too narrow, so it needn't be nearer the real one than the gap without."], "caution": "Some of these results are doubtful; see the notes after them.", "values": {"r²SCAN_gap_without_the_coupling_eV": 4.15, "r²SCAN_gap_with_the_coupling_eV": 3.87, "valence_top_at": "zone-boundary point k = (0.5, 0.5, −0.5)", "conduction_bottom_at": "zone-boundary point k = (1, 0, −0.5)", "valence_spin_splitting_meV": 0, "valence_spin_splitting_coefficient_α_eV_Å": 0, "conduction_spin_splitting_meV": 0, "conduction_spin_splitting_coefficient_α_eV_Å": 0}, "structure": {"cell": {"a": 21.264, "b": 4.837, "c": 9.795, "beta": 103.92}, "sites": [["Cs", "2a", 0, 0, 0], ["Cs", "4i", 0.3352, 0, 0.6645], ["K", "4i", 0.3324, 0, 0.1643], ["Tl", "2c", 0, 0, 0.5], ["Br", "4i", 0.1622, 0, 0.6027], ["Br", "4i", 0.1726, 0, 0.0698], ["Br", "4i", 0.4921, 0, 0.2618]], "relaxed_in": "r²SCAN+rVV10", "starting_structure": "a calculated one from the Alexandria database"}, "ground_state": {"method": "r²SCAN+rVV10", "program": "dft", "energy_above_hull_meV_per_atom": 36, "magnetic_order": "none"}, "notes_on_the_results": {"notes": ["Without the coupling, the conduction edge at the zone-boundary point k = (1, 0, −0.5) has three levels within 1.30 eV. With it, the second pair of levels there lies 931 meV higher than the first, and the third 1.54 eV higher. The closest fit to one threefold level has a split-off energy of 743 meV. That doesn't count as a value, since levels so far apart may be unrelated, and fit by chance.", "Without the coupling, the valence edge isn't a threefold level that lies clear of the other bands, so it gets no split-off energy."]}, "run_times": {"this_property": ["r²SCAN single point (12 atoms, 24 k-points): 10 s on 4 vCPUs (Intel Xeon).", "r²SCAN single point (12 atoms, 96 k-points): 9 s on 16 vCPUs (Intel Xeon).", "r²SCAN single point with band energies, 2 runs (12 atoms, 24 k-points): 14 s (bands at 52 k-points) and 15 s (bands at 75 k-points) on 16 vCPUs (Intel Xeon).", "r²SCAN single point with band energies (12 atoms, 24 k-points, bands at 15 k-points): 12 s on 4 vCPUs (Intel Xeon).", "r²SCAN+SOC single point with band energies (12 atoms, 24 k-points, with a search for the band edges over many further k-points): 11 s on 16 vCPUs (AMD EPYC).", "Together these used 15 vCPU-minutes."]}}